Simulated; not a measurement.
{"formula": "Ni3P2", "space_group": "C2/m", "property": "Bader charges", "method": {"name": "r²SCAN, with Bader's analysis of the density", "program": "our DFT code", "known_error": "In our tests on over 100 crystals, our DFT code's and VASP's mean charges of an element differed by 0.01 e in the median, and by about 0.3 e at most, in perchlorates, where our DFT code's match a calculation with all the electrons."}, "notes": ["Sites are numbered by element in the order of the structure's list, and are given only where an element's atoms differ by 0.05 e or more.", "A Bader charge is not an oxidation state: in a salt it's usually smaller, and in an alloy it also counts how the atoms share the space.", "Our own script averages the atoms' charges, and gives any maximum of the density on a bond between two like atoms of a non-metal or metalloid to those atoms.", "Electrons between the atoms, as in an electride, count as an atom's unless the density has a maximum there."], "structure": {"cell": {"a": 7.399, "b": 3.484, "c": 4.537, "beta": 91.31}, "sites": [["Ni", "2a", 0, 0, 0], ["Ni", "4i", 0.2909, 0, 0.732], ["P", "4i", 0.4012, 0, 0.2724]], "relaxed_in": "r²SCAN", "starting_structure": "a calculated one from the Alexandria database"}, "values": {"mean_charges_e": {"Ni": 0.21, "P": -0.31}, "charges_of_unlike_sites_e": {"Ni1": 0.16, "Ni2": 0.23}, "mean_basin_volumes_Å3": {"Ni": 10.3, "P": 13.7}}, "ground_state": {"method": "r²SCAN", "program": "our DFT code", "energy_above_hull_meV_per_atom": 73, "magnetic_order": "none"}, "run_times": {"this_property": ["Our DFT code, r²SCAN single point with Bader charges (5 atoms, 1,620 k-points): 33 s on 4 vCPUs (AMD EPYC)."]}}